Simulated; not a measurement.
{"formula": "LuNpO4", "space_group": "R-3m", "property": "relaxed structure and formation energy", "method": {"name": "r²SCAN", "program": "dft", "known_error": "On compounds of Pa to Cm in our tests, with or without rVV10, it missed over 50 measured formation enthalpies by 0.07 to 0.08 eV per atom and 147 volumes by 2.2% on average."}, "notes": ["A learned potential took the relaxation's first steps, and DFT finished it. No distortion of lower symmetry was looked for, except any that an order of spins or orbitals brings, so the crystal may be unstable against one.", "The values with spin–orbit coupling rest on a further run, with no atom moved and the spins started along c. All the others leave it out. With Pa to Cm we haven't tested the coupling's effect on the formation energy against measurement, and it can differ much between functionals and between programs.", "The hull is built from a list of measured and predicted phases of these elements, in the same method. Most of those were relaxed by a learned potential and then loosely by DFT, which in a few left the potential's cell as it was.", "In our tests the cohesive energies of Th to Cm missed by up to 1 eV per atom.", "A label such as O1 counts that element's sites, in the structure's order.", "The formation energy is relative to hcp Lu (ferromagnetic in r²SCAN, unlike the real metal; the moments lower that metal by about 25 meV per Lu atom), α-Np and O₂ molecules.", "A partly filled 5f shell has several states in r²SCAN, and a calculation can end in one that is up to 0.1 eV per atom above the lowest, with another gap and another ranking of the magnetic orders.", "The moments on neptunium are the spins alone, without the orbital moment, which opposes the spin and is usually as large or larger. The real moments on neptunium, and their order, may be quite different, or they may vanish.", "Neptunium has no stable isotope, so this crystal is radioactive.", "With spin–orbit coupling a gap in r²SCAN is usually too narrow, so it needn't be nearer the real one than the gap without.", "r²SCAN can choose the wrong magnetic order, or give one to a crystal that really has none."], "caution": "Some of these results are doubtful; see the notes after them.", "structure": {"cell": {"a": 3.83, "c": 17.515}, "sites": [["Lu", "3a", 0, 0, 0], ["Np", "3b", 0, 0, 0.5], ["O", "6c", 0, 0, 0.1303], ["O", "6c", 0, 0, 0.3792]], "relaxed_in": "r²SCAN", "before_relaxation": {"source": "a calculated one from the Alexandria database", "space_group": "R-3m", "cell": {"a": 3.806, "c": 17.725}, "sites": [["Lu", "3a", 0, 0, 0], ["Np", "3b", 0, 0, 0.5], ["O", "6c", 0, 0, 0.1291], ["O", "6c", 0, 0, 0.3793]]}}, "values": {"formation_energy_eV_per_atom": -3.595, "energy_above_hull_meV_per_atom": 33, "cohesive_energy_eV_per_atom": 6.94, "band_gap_eV": 0.46, "gap_is_direct": false, "least_direct_gap_eV": 0.62, "density_g_per_cm3": 10.66, "volume_Å3_per_atom": 12.36, "magnetic_order": "ferromagnetic", "kind_of_order_is_decided_in_this_method": false, "net_moment_μB_per_formula_unit": 2.0, "formation_energy_with_spin_orbit_eV_per_atom": -3.612, "band_gap_with_spin_orbit_eV": 0.35, "dimensions_of_bonding": 3, "is_polar": false, "nearest_neighbours_Å": {"Np–O": 2.12, "Lu–O": 2.28}, "neighbours": {"Lu": "8 O (2 at 2.28 and 6 at 2.35 Å) [LuO₈ cube]", "Np": "8 O (2 at 2.12 and 6 at 2.30 Å) [NpO₈ cube]", "O1": "1 Lu at 2.28 Å and 3 Np at 2.30 Å", "O2": "1 Np at 2.12 Å and 3 Lu at 2.35 Å"}, "shortest_distances_of_other_pairs_Å": {"Lu–Np": 3.66, "Lu–Lu": 3.83, "Np–Np": 3.83}, "lowest_mixture_of_other_formulas": [{"formula": "Lu2NpO6", "space_group": "P4_2/mnm", "share_of_atoms": 0.643, "formation_energy_eV_per_atom": -3.533, "structure_is_by_analogy": true}, {"formula": "LuNp4O10", "space_group": "I4/m", "share_of_atoms": 0.357, "formation_energy_eV_per_atom": -3.649, "structure_is_by_analogy": true}], "energy_above_that_mixture_meV_per_atom": -21}, "notes_on_the_results": {"notes": ["Opposed spins lay about as low or lower in the rougher runs, and that order may not have been relaxed in the structure by which parallel spins then gained, so the kind of order isn't decided.", "Through its 8 O, Lu shares edges with 6 Lu and 6 Np. Through its 8 O, Np shares edges with 6 Lu and 6 Np.", "The crystal lies 33 meV per atom above another structure of this formula, one built by analogy with a form of TlNpO₄, in space group I4/mcm. That structure has a formation energy of −3.628 eV per atom and 12.5 Å³ per atom, and is listed with 12 atoms in its primitive cell. On its own mesh of k-points, that structure's gap is 0.8 eV in r²SCAN (a full calculation may find another magnetic order, and a gap that differs by about 1 eV).", "The gap depends on the magnetic order: on the k-points of the final runs in r²SCAN, an order with opposed spins at +3.4 meV per Np has a gap about 0.5 eV wider than the given order's.", "A distortion to a lower symmetry strains the crystal by up to 1.5% and shifts atoms by up to 0.01 Å, which is averaged out in the structure that is given. Before that averaging, Np has 8 O at 2.12 to 2.34 Å.", "The band gap is indirect, from Γ to the zone-boundary point k = (0, 0, 1.5). Both edges of the gap belong to the majority spin. The least direct gap within one spin lies at a point near k = (0.02, 0, 1.08). r²SCAN puts the filled 5f levels of neptunium too high and the empty ones too low, so the real gap may be much wider than r²SCAN's, as it was by 1.5 to 2 eV in our tests of three dioxides. Here k is in the reciprocal axes of the conventional cell.", "Spin–orbit coupling changes the gap by at most a third, and on average narrows the direct gaps by under a third of the least one, so the bands are taken not to be inverted by it."]}, "run_times": {"relaxation_and_ground_state": ["The learned potential PET-OMat, first guess at the structure, which DFT may not use (6 atoms): 7 s on 4 vCPUs (AMD EPYC).", "r²SCAN single point, 9 runs: from 7 s (6 atoms, 256 k-points, light settings) to 1.8 min (12 atoms, 128 k-points, spin-polarised, light settings) on 4 vCPUs (Intel Xeon), summing to 8.4 min.", "r²SCAN single point, 13 runs (spin-polarised): from 29 s (12 atoms, 128 k-points, light settings) to 10 min (24 atoms, 256 k-points) on 16 vCPUs (Intel Xeon), summing to 27 min.", "r²SCAN relaxation (6 atoms, 256 k-points, spin-polarised, 5 steps): 58 s on 4 vCPUs (Intel Xeon).", "r²SCAN relaxation (24 atoms, 72 k-points, spin-polarised, 12 steps): 16 min on 32 vCPUs (Intel Xeon).", "r²SCAN relaxation, 2 runs (spin-polarised): 68 s (12 atoms, 128 k-points, 7 steps) and 35 min (24 atoms, 256 k-points, 12 steps) on 16 vCPUs (Intel Xeon).", "r²SCAN relaxation, with its SCF unconverged (24 atoms, 72 k-points, spin-polarised): 2.3 min on 16 vCPUs (Intel Xeon).", "r²SCAN single point with band energies, 2 runs (6 atoms, 500 k-points, spin-polarised): 46 s (bands at 29 k-points) and 73 s (bands at 821 k-points) on 16 vCPUs (Intel Xeon).", "r²SCAN single point with band energies (6 atoms, 168 k-points, bands at 20 k-points, spin-polarised): 63 s on 4 vCPUs (Intel Xeon).", "r²SCAN+SOC single point with band energies, 2 runs (6 atoms, 168 k-points): 68 s (bands at 20 k-points) and 86 s (with a search for the band edges over many further k-points) on 16 vCPUs (Intel Xeon).", "Together these used 28 vCPU-hours."]}}